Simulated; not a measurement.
{"formula": "Ag2Mo2O7", "space_group": "P-1", "property": "point defect", "of": {"defect": "Nb on Mo's site", "site": ["Mo", "2i", 0.2408, 0.7295, 0.0433]}, "method": {"name": "DD-RSH-CAM supercell at one k-point, with the atoms held where r²SCAN left them after a search in PBEsol, and corrected for its size", "program": "VASP 6.6.1, with our DFT code for the band gap and the permittivities, and pydefect 0.10.1 for the correction", "known_error": "Four deep acceptors' levels were 0.4 to 1.2 eV deeper than measured."}, "notes": ["Charges from +1 to −1 were calculated, in a supercell of 88 atoms whose images lie 10.0 Å apart. There, at one mean-value k-point, away from Γ, VASP relaxed eleven defect structures with PBEsol, and then, with r²SCAN, the best at each charge that the defect held. A relaxation stops, often at its first step in the second functional, once it is predicted to gain under 4 meV more in the first or 8 meV in the second, and that gain is counted. One that runs out of steps may have up to 50 meV left. The size correction (after Kumagai and Oba) uses a static permittivity of 10 to 24 by axis. Of two sites it is on the one that is lowest at a charge of −1, by 0.24 eV in PBEsol. Its other charges were started only there, and on another site its levels may differ.", "VASP then ran DD-RSH-CAM on four of the defect's structures and on the perfect cell, with the atoms held. Those are the states that were stable in r²SCAN or might become so, with any other spin that lay lowest in PBEsol but that neither of the two could hold, and the hybrid hasn't tested any other charge. The valence-band top is the perfect cell's highest level, moved by r²SCAN's step from its k-point to the true top, and the gap of 4.1 eV is DD-RSH-CAM's by our DFT code. DD-RSH-CAM's share of exact exchange falls from 100% at short range to 18% at long range, which is the inverse of the crystal's electronic permittivity, and is half way between at 0.3 Å. Where a band edge is made of d levels whose shell isn't full, DD-RSH-CAM's gap can be far too wide: by 1 to 3 eV in the monoxides from MnO to NiO (Liu et al., 2020, J. Phys.: Condens. Matter 32, 015502). In our tests it is 0.7 eV too wide in TiO₂, whose shell is empty, and in LiCoO₂, whose cobalt has no moment, it is 6.5 eV where HSE06 gives 4.2.", "Where Nb has a partly filled d or f shell, its levels are less sure, since its structures and spins come from semilocal functionals, and a hybrid too can misplace such a shell.", "This Nb has no valence electron left to give once the defect's charge is −1, so at +1 the further holes are on the host's atoms. Only the nearest neighbours are listed, so longer bonds may be left out.", "The remaining notes are on the crystal's structure and ground state.", "r²SCAN puts Cu's and Ag's filled d levels too high, so such a compound's gap is typically 0.8 to 1.5 eV too narrow, and can close."], "caution": "Some of these results are doubtful; see the notes after them.", "structure": {"cell": {"a": 6.07, "b": 7.523, "c": 7.672, "alpha": 111.51, "beta": 92.5, "gamma": 113.14}, "sites": [["Ag", "2i", 0.2061, 0.2135, 0.2255], ["Ag", "2i", 0.2266, 0.7286, 0.5428], ["Mo", "2i", 0.2408, 0.7295, 0.0433], ["Mo", "2i", 0.3293, 0.3247, 0.7472], ["O", "2i", 0.075, 0.3789, 0.8928], ["O", "2i", 0.1388, 0.7502, 0.8383], ["O", "2i", 0.1669, 0.0537, 0.6667], ["O", "2i", 0.2501, 0.3902, 0.5647], ["O", "2i", 0.3571, 0.6409, 0.2682], ["O", "2i", 0.374, 0.9904, 0.2174], ["O", "2i", 0.4955, 0.3347, 0.0329]], "relaxed_in": "r²SCAN", "starting_structure": "a measured one from the Crystallography Open Database"}, "values": {"host_band_gap_eV": 4.07, "stable_charges": [1, 0, -1], "transition_levels": [{"charges": "+1/0", "above_valence_band_eV": 0.99, "below_conduction_band_eV": 3.08}, {"charges": "0/-1", "above_valence_band_eV": 1.21, "below_conduction_band_eV": 2.85}]}, "ground_state": {"method": "r²SCAN", "program": "our DFT code", "energy_above_hull_meV_per_atom": 0, "magnetic_order": "none"}, "notes_on_the_results": {"notes": ["As the Fermi level rises through the gap, the defect's charge goes from +1 to 0, then −1. (+1/0) lies 0.99 eV above the valence-band top and 3.08 eV below the conduction-band bottom. (0/−1) lies 1.21 eV above the valence-band top and 2.85 eV below the conduction-band bottom.", "Counting from the valence-band top, the study from r²SCAN's energies, in HSE06's gap of 3.1 eV, has (0/−1) at 0.91 eV. That puts (0/−1) 2.17 eV below HSE06's conduction-band bottom.", "At a charge of −1, it has 4 O at 1.84 to 2.02 Å, where Mo had 4 O at 1.74 to 1.93 Å. At a charge of 0, with one unpaired electron and 50% of the atoms' spin on one Ag, it has 5 O at 1.82 to 2.22 Å, where Mo had 5 O at 1.74 to 2.24 Å. At a charge of +1, it has 6 O at 1.93 to 2.03 Å, where Mo had 5 O at 1.74 to 2.21 Å, and lies 0.3 Å off the site, and one O atom has moved 1.0 Å off its site, and two O have formed a bond of 1.56 Å.", "At a charge of 0, DD-RSH-CAM leaves a force of 2.0 eV/Å, net of any in the perfect cell, on an atom, so that state might gain up to some tenths of an eV by relaxing.", "The charge 0 is stable by only 0.11 eV, which is within this method's error, so it may not be stable at all. In the study in r²SCAN, the last hole at a charge of +1 is bound hardly more deeply, if at all, than one that traps itself in the perfect crystal, which gains 0.35 eV with its self-interaction avoided. So it may belong or pass to the host, and that charge may not be stable.", "Another form of this crystal is 2 meV per atom lower, so this one may be unstable to a distortion that this supercell can't hold."]}, "run_times": {"this_property": ["Our DFT code, r²SCAN DFPT permittivity and Born charges with their ground state (22 atoms, 64 k-points, further k-points of its own for the field's response): 39 s on 16 vCPUs (Intel Xeon).", "Our DFT code, RPA@r²SCAN dielectric matrix at one q-point with its ground state (22 atoms, 2 k-points, 1,220 empty bands, 150 eV screening cutoff): 41 s on 16 vCPUs (AMD EPYC).", "Our DFT code, DD-RSH-CAM single point (22 atoms, 36 k-points): 2.7 min on 16 vCPUs (Intel Xeon).", "Our DFT code, DD-RSH-CAM's screened stand-in single point with band energies (22 atoms, 36 k-points, bands at 2 k-points): 3.2 min on 16 vCPUs (AMD EPYC).", "Our DFT code, r²SCAN single point (22 atoms, 36 k-points): 15 s on 4 vCPUs (AMD EPYC).", "Our DFT code, HSE06 single point with band energies (22 atoms, 36 k-points, bands at 2 k-points): 2.8 min on 16 vCPUs (AMD EPYC).", "Our DFT code, r²SCAN single point with band energies (22 atoms, 64 k-points, bands at 4 k-points): 10 s on 16 vCPUs (AMD EPYC).", "Our DFT code, r²SCAN DFPT Γ-point phonons, permittivity and Born charges with their ground state (22 atoms, 64 k-points, further k-points of its own for the field's response): 92 s on 16 vCPUs (AMD EPYC).", "pydefect, finite-size charge corrections, 21 runs: 2 to 5 s each on 4 vCPUs, summing to 68 s.", "Its runs, timed or not, include those on the perfect crystal, and the semilocal search for the defect's structures."]}}